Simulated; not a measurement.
{"formula": "LiSiB6", "space_group": "Cmce", "property": "phonon spectrum", "method": {"name": "harmonic phonons by finite displacements in r²SCAN", "program": "The DFT code for the forces and phonopy 4.13 for the interpolation, with our own scripts for the force constants and sums", "known_error": "In our tests of r²SCAN on insulators without moments, the highest optical frequency at Γ, without any longitudinal shift, was typically 1.3% from the measured one (91 crystals) and the entropy at 298 K 1.2% (62), with nine in ten within about 6 and 4%, but one soft polar mode was 30% too low."}, "notes": ["The force constants are from frozen waves at 6 distinct wavevectors, on a superlattice that is at least 12 Å across.", "The LO–TO splitting is from Born charges and ε∞ found by perturbation theory with r²SCAN.", "The sums over the modes are given whether or not the crystal survives to each temperature, and leave out anharmonicity and thermal expansion.", "An instability between the calculated wavevectors could be missed, as could a weak one to a uniform strain.", "The Debye temperature is that of a Debye spectrum with the same mean frequency, and can lie far from the usual one, which rests on the sound waves.", "The dispersion's lines are in the reciprocal axes of the conventional cell, and run from Γ up to the wave that doubles the primitive cell. A point with * is interpolated, which is least sure for the lowest branches, and can make a real mode imaginary. At ζ = 0 the longitudinal modes have their shift for that direction. Only the lowest and the highest modes are listed, and … stands for the rest.", "Wavevectors q are in the reciprocal axes of the conventional cell. After ≡ comes the shortest equivalent one.", "The remaining notes are on the crystal's structure and ground state.", "The gap in r²SCAN is typically 20 to 30% too narrow, by our tests."], "structure": {"cell": {"a": 6.102, "b": 10.983, "c": 8.411}, "sites": [["Li", "8f", 0, 0.1738, 0.1603], ["Si", "8f", 0, 0.1658, 0.8798], ["B", "8f", 0, 0.1007, 0.6506], ["B", "8f", 0, 0.152, 0.4439], ["B", "16g", 0.1591, 0.0393, 0.3344], ["B", "16g", 0.2344, 0.0793, 0.5315]], "relaxed_in": "r²SCAN", "starting_structure": "a calculated one from the Materials Project"}, "values": {"has_imaginary_modes": false, "highest_frequency_cm-1": 991, "optical_frequencies_at_gamma_cm-1": [145, 149, 184, 201, 243, 246, 253, 286, 289, 305, 321, 321, 332, 332, 346, 348, 373, 380, 381, 385, 407, 429, 436, 437, 460, 461, 475, 487, 488, 505, 515, 519, 523, 537, 543, 556, 556, 558, 585, 586, 598, 603, 605, 612, 628, 630, 635, 663, 671, 687, 693, 701, 706, 713, 715, 718, 724, 725, 736, 744, 747, 749, 750, 762, 773, 775, 780, 785, 794, 831, 840, 841, 854, 858, 865, 870, 878, 881, 889, 898, 901, 909, 914, 915, 918, 922, 925, 927, 934, 946, 955, 978, 991], "frequencies_at_zone_boundary_cm-1": {"q = (1, 0, 0) ≡ (0, 1, 0)": [133, 138, 155, 172, 190, 190, 246, 273, 289, 299, 302, 305, 309, 310, 325, 330, 338, 353, 353, 378, 385, 386, 391, 405, 411, 436, 451, 452, 461, 461, 482, 493, 498, 500, 511, 523, 528, 531, 543, 567, 568, 581, 587, 592, 602, 606, 626, 628, 629, 645, 671, 676, 676, 693, 700, 702, 704, 708, 710, 712, 724, 725, 738, 752, 753, 754, 761, 767, 775, 777, 787, 797, 828, 843, 846, 859, 866, 866, 870, 871, 874, 885, 896, 896, 905, 908, 912, 920, 921, 925, 927, 942, 949, 951, 974, 988], "q = (0, 0, 1/2)": [136, 136, 143, 143, 172, 172, 193, 193, 260, 260, 287, 287, 313, 313, 322, 322, 338, 338, 352, 352, 378, 378, 391, 391, 398, 398, 437, 437, 482, 482, 493, 493, 508, 508, 529, 529, 547, 547, 566, 566, 586, 586, 588, 588, 603, 603, 605, 605, 663, 663, 667, 667, 690, 690, 702, 702, 705, 705, 723, 723, 727, 727, 742, 742, 748, 748, 755, 755, 775, 775, 807, 807, 840, 840, 856, 856, 858, 858, 873, 873, 881, 881, 897, 897, 912, 912, 914, 914, 925, 925, 932, 932, 951, 951, 986, 986], "q = (1, 0, 1/2) ≡ (0, 1, 1/2)": [142, 142, 190, 190, 227, 227, 229, 229, 280, 280, 295, 295, 303, 303, 341, 341, 353, 353, 385, 385, 391, 391, 407, 407, 419, 419, 422, 422, 453, 453, 462, 462, 494, 494, 523, 523, 544, 544, 545, 545, 590, 590, 596, 596, 606, 606, 607, 607, 660, 660, 671, 671, 686, 686, 702, 702, 702, 702, 713, 713, 728, 728, 731, 731, 745, 745, 758, 758, 786, 786, 803, 803, 840, 840, 855, 855, 855, 855, 867, 867, 882, 882, 896, 896, 908, 908, 912, 912, 924, 924, 935, 935, 950, 950, 982, 982], "q = (1/2, 1/2, 0)": [167, 167, 182, 182, 214, 214, 228, 228, 264, 264, 314, 314, 336, 336, 347, 347, 349, 349, 372, 372, 391, 391, 407, 407, 413, 413, 438, 438, 452, 452, 454, 454, 513, 513, 516, 516, 554, 554, 558, 558, 564, 564, 581, 581, 595, 595, 638, 638, 655, 655, 660, 660, 675, 675, 689, 689, 710, 710, 723, 723, 726, 726, 737, 737, 758, 758, 762, 762, 779, 779, 798, 798, 846, 846, 849, 849, 864, 864, 868, 868, 879, 879, 890, 890, 907, 907, 917, 917, 924, 924, 929, 929, 964, 964, 969, 969], "q = (1/2, 1/2, 1/2)": [172, 172, 180, 180, 227, 227, 256, 256, 257, 257, 310, 310, 313, 313, 334, 334, 358, 358, 377, 377, 383, 383, 406, 406, 406, 406, 440, 440, 460, 460, 478, 478, 511, 511, 521, 521, 533, 533, 554, 554, 567, 567, 580, 580, 603, 603, 626, 626, 641, 641, 668, 668, 675, 675, 699, 699, 711, 711, 727, 727, 730, 730, 738, 738, 741, 741, 763, 763, 783, 783, 816, 816, 834, 834, 844, 844, 862, 862, 873, 873, 881, 881, 887, 887, 909, 909, 917, 917, 922, 922, 930, 930, 964, 964, 969, 969]}, "dispersion_cm-1": {"(ζ, 0, 0)": {"ζ = 0": [0, 0, 0, 145, 184, 192, 201, 243, 246, 253, 286, 289, 305, 321, 321, 332, 333, "…", 934, 946, 955, 978, 991], "ζ = 1/2*": [167, 178, 178, 183, 196, 214, 239, 257, 263, 269, 294, 319, 329, 333, 334, "…", 933, 963, 964, 969, 969], "ζ = 1": [133, 138, 155, 172, 190, 190, 246, 273, 289, 299, 302, 305, 309, 310, 325, "…", 942, 949, 951, 974, 988]}, "(0, ζ, 0)": {"ζ = 0": [0, 0, 0, 145, 149, 184, 201, 243, 246, 253, 286, 289, 305, 321, 332, 333, 338, "…", 934, 946, 955, 978, 991], "ζ = 1/2*": [100, 103, 133, 161, 182, 184, 201, 245, 257, 269, 297, 304, 322, 325, 329, "…", 938, 947, 953, 976, 990], "ζ = 1": [133, 138, 155, 172, 190, 190, 246, 273, 289, 299, 302, 305, 309, 310, 325, "…", 942, 949, 951, 974, 988]}, "(0, 0, ζ)": {"ζ = 0": [0, 0, 0, 145, 149, 184, 201, 243, 246, 253, 286, 289, 305, 321, 322, 332, 333, "…", 935, 946, 955, 978, 991], "ζ = 1/4*": [72, 82, 139, 144, 151, 187, 198, 206, 223, 265, 284, 299, 313, 318, 325, "…", 935, 948, 954, 981, 990], "ζ = 1/2": [136, 136, 143, 143, 172, 172, 193, 193, 260, 260, 287, 287, 313, 313, 322, 322, 338, 338, 352, 352, 378, 378, 391, 391, 398, 398, 437, 437, 482, 482, "…", 914, 914, 925, 925, 932, 932, 951, 951, 986, 986]}}, "density_of_states": {"bin_width_cm-1": 50, "percent_of_modes": [0, 0, 1, 4, 2, 4, 6, 6, 6, 4, 6, 7, 5, 6, 11, 6, 5, 9, 9, 4]}, "mean_frequency_cm-1": 610, "mean_frequency_by_element_cm-1": {"Li": 329, "Si": 415, "B": 689}, "debye_temperature_of_the_mean_frequency_K": 1170, "widest_gap_cm-1": 0, "zero_point_energy_meV_per_atom": 113.4, "vibrational_free_energy_meV_per_atom": {"50 K": 113, "100 K": 113, "200 K": 111, "298 K": 105, "600 K": 59, "1000 K": -50}, "vibrational_entropy_J_per_K_mol_atoms": {"50 K": 0.1, "100 K": 0.9, "200 K": 4.1, "298 K": 8.2, "600 K": 20.3, "1000 K": 31.5}, "isochoric_heat_capacity_J_per_K_mol_atoms": {"50 K": 0.4, "100 K": 2.2, "200 K": 7.9, "298 K": 13.1, "600 K": 20.6, "1000 K": 23.2}, "isochoric_specific_heat_at_298_K_J_per_g_K": 1.05, "mean_on_site_force_constant_N_per_m": {"Li": 53, "Si": 330, "B": 328}, "rms_displacement_along_one_axis_at_298_K_Å": {"Li": 0.137, "Si": 0.053, "B": 0.06}, "rms_displacement_along_one_axis_at_0_K_Å": {"Li": 0.095, "Si": 0.041, "B": 0.051}, "rms_displacement_by_axis_at_298_K_Å": {"Li": {"a": 0.19, "b": 0.115, "c": 0.085}, "Si": {"a": 0.054, "b": 0.054, "c": 0.052}, "B": {"a": 0.06, "b": 0.06, "c": 0.058}}}, "ground_state": {"method": "r²SCAN", "program": "dft", "energy_above_hull_meV_per_atom": 0, "magnetic_order": "none"}, "notes_on_the_results": {"notes": ["The optical frequencies at Γ are without the shift of the longitudinal modes, which takes none above the highest.", "The zone's boundary is listed only where a wave doubles the cell. The softest mode there has 64% of its kinetic energy on Li and 30% on B, and moves the atoms mostly along a. Li moves furthest.", "The spectrum has no gap wider than 6 cm⁻¹."]}, "run_times": {"this_property": ["r²SCAN single point, 119 runs: from 9 s (32 atoms, 128 k-points) to 61 s (64 atoms, 64 k-points) on 16 vCPUs, summing to 55 min.", "r²SCAN DFPT permittivity and Born charges with their ground state (32 atoms, 72 k-points, further k-points of its own for the field's response): 27 s on 16 vCPUs (AMD EPYC).", "phonopy, phonon spectrum and thermal properties from given force constants (32 atoms): 30 s on 4 vCPUs (Intel Xeon).", "phonopy, phonon density of states from given force constants (32 atoms): 12 s on 4 vCPUs (Intel Xeon).", "phonopy, phonon dispersion from given force constants (32 atoms): 2 s on 4 vCPUs (Intel Xeon).", "Together these used 15 vCPU-hours."]}}